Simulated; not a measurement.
{"formula": "Au3ScO6", "space_group": "P-1", "property": "Seebeck coefficient against doping and temperature", "of": {"carriers": "electrons"}, "method": {"name": "Boltzmann equation at a constant relaxation time, on r²SCAN's bands with spin–orbit coupling", "program": "The DFT code and BoltzTraP2 26.3.1", "known_error": "In our only tests with gaps over 1 eV in r²SCAN, on three oxides and TiCoSb, whose gaps reach 2.2 eV, it fell short of all 14 measured coefficients, typically by a third."}, "notes": ["BoltzTraP2 interpolated the bands from 420 k-points that symmetry leaves distinct, and misses further points near the edges by about 1 meV.", "Each mass is that of one parabolic band with as many electrons and the same conductivity or Seebeck coefficient. Those are of the electrons alone, and count the undoped crystal's own among them.", "While one sign of carrier conducts, the coefficient depends on how the relaxation time changes with energy, and not on its length. The second set of values has scattering in proportion to the density of states, which in doped crystals missed measurements by more, nearly always falling short, and sometimes had the wrong sign.", "Doping only moves the Fermi level in the static crystal's bands, which is crude at 10²¹ per cm³. Phonon drag and polarons are left out, and whether the crystal can be so doped or so heated isn't calculated.", "The remaining notes are on the crystal's structure and ground state.", "In our tests on compounds of Rh, Ir, Pd, Pt or Au with oxygen or a halogen, the gap in r²SCAN was typically 30 to 50% narrower than HSE06's, which may itself be too wide."], "caution": "Some of these results are doubtful; see the notes after them.", "structure": {"cell": {"a": 4.367, "b": 5.727, "c": 5.832, "alpha": 67.9, "beta": 87.1, "gamma": 90.82}, "sites": [["Au", "1a", 0, 0, 0], ["Au", "1e", 0.5, 0.5, 0], ["Au", "1f", 0.5, 0, 0.5], ["Sc", "1g", 0, 0.5, 0.5], ["O", "2i", 0.1793, 0.1435, 0.6517], ["O", "2i", 0.2393, 0.6884, 0.154], ["O", "2i", 0.3172, 0.6549, 0.6745]], "relaxed_in": "r²SCAN", "starting_structure": "a guess, made by putting other elements into another crystal's structure, and relaxing or resizing it with learned potentials"}, "values": {"net_doping_per_cm3": [1e+18, 1e+19, 1e+20, 1e+21], "seebeck_coefficient_microvolt_per_K": {"300 K": [-718, -520, -322, -130], "600 K": [-780, -581, -383, -186], "900 K": [-692, -610, -414, -215]}, "seebeck_coefficient_with_scattering_by_density_of_states_microvolt_per_K": {"300 K": [-693, -495, -300, -122], "600 K": [-772, -574, -376, -184], "900 K": [-620, -608, -413, -216]}, "seebeck_coefficient_by_axis_microvolt_per_K": {"best conducting": {"300 K": [-721, -523, -325, -133], "600 K": [-783, -585, -387, -190], "900 K": [-742, -615, -417, -218]}, "second": {"300 K": [-709, -511, -313, -123], "600 K": [-768, -569, -371, -173], "900 K": [-569, -594, -398, -199]}, "third": {"300 K": [-695, -497, -300, -112], "600 K": [-754, -556, -358, -161], "900 K": [-174, -578, -391, -193]}}, "conductivity_over_relaxation_time_1e18_per_ohm_m_s": {"300 K": [0.014, 0.14, 1.4, 13], "600 K": [0.013, 0.13, 1.3, 13], "900 K": [0.015, 0.12, 1.2, 12]}, "conductivity_over_relaxation_time_by_axis_1e18_per_ohm_m_s": {"best conducting": {"300 K": [0.032, 0.32, 3.2, 32], "600 K": [0.031, 0.31, 3.1, 31], "900 K": [0.034, 0.3, 3.0, 29]}, "second": {"300 K": [0.0082, 0.082, 0.82, 7.5], "600 K": [0.0071, 0.071, 0.71, 6.7], "900 K": [0.0079, 0.063, 0.63, 6.0]}, "third": {"300 K": [0.0013, 0.013, 0.13, 1.1], "600 K": [0.001, 0.01, 0.1, 0.91], "900 K": [0.0015, 0.0086, 0.085, 0.79]}}, "undoped_seebeck_coefficient_microvolt_per_K": {"600 K": -131, "900 K": -153}, "undoped_seebeck_coefficient_with_scattering_by_density_of_states_microvolt_per_K": {"600 K": 402, "900 K": 60}, "undoped_seebeck_coefficient_by_axis_microvolt_per_K": {"best conducting": {"600 K": -457, "900 K": -349}, "second": {"600 K": 224, "900 K": 108}, "third": {"600 K": 840, "900 K": 566}}, "undoped_conductivity_over_relaxation_time_1e18_per_ohm_m_s": {"600 K": 7e-05, "900 K": 0.0071}, "undoped_conductivity_over_relaxation_time_by_axis_1e18_per_ohm_m_s": {"best conducting": {"600 K": 0.00013, "900 K": 0.014}, "second": {"600 K": 5.5e-05, "900 K": 0.0052}, "third": {"600 K": 2.4e-05, "900 K": 0.002}}, "undoped_carriers_of_each_sign_per_cm3": {"600 K": 3000000000000000.0, "900 K": 3.3e+17}, "fermi_level_above_the_conduction_band_bottom_eV": {"300 K": [-0.16, -0.09, -0.03, 0.05], "600 K": [-0.36, -0.24, -0.12, 0.02], "900 K": [-0.57, -0.4, -0.22, -0.02]}, "conductivity_mass_in_electron_masses": {"300 K": [2.0, 2.0, 2.0, 2.1], "600 K": [2.2, 2.2, 2.2, 2.2], "900 K": [2.3, 2.3, 2.3, 2.3]}, "seebeck_mass_in_electron_masses": {"300 K": [5.7, 5.7, 5.6, 5.0], "600 K": [4.6, 4.6, 4.6, 4.2], "900 K": [3.9, 3.9, 3.9, 3.6]}, "highest_power_factor_over_relaxation_time_1e10_W_per_m_K2_s": {"300 K": 24, "600 K": 44, "900 K": 56}, "doping_at_that_power_factor_per_cm3": {"300 K": 6e+20, "600 K": 1e+21, "900 K": 1e+21}, "seebeck_coefficient_at_that_power_factor_microvolt_per_K": {"300 K": -167, "600 K": -186, "900 K": -215}, "gap_of_these_bands_eV": 1.26}, "ground_state": {"method": "r²SCAN", "program": "dft", "energy_above_hull_meV_per_atom": 0, "magnetic_order": "none"}, "notes_on_the_results": {"notes": ["The undoped crystal's own electrons and holes change the coefficient by 10 μV/K or more up to 10¹⁸ per cm³ at 900 K, and the second set's often at heavier doping and lower temperature too. Those values hang on the gap, and on giving electrons and holes the same relaxation time. r²SCAN usually makes a gap too narrow. HSE06 gives these bands a gap of 2.52 eV.", "The bands have a gap of 1.26 eV, against a gap of 1.28 eV without spin–orbit coupling.", "Within 0.3 eV of their bottom, the conduction bands have minima at the zone-boundary point k = (0.5, 0.5, 0.5) (one valley). Here k is in the reciprocal axes of the conventional cell. Valleys with a barrier of under 15 meV between them count as one.", "The undoped values hang on the gap, and the coefficient above all on the assumption that electrons and holes have the same relaxation time. At 600 and 900 K the two sets disagree even in its sign, so the bands alone don't settle it. At 600 K they hold only for a perfect crystal, since a real one's defects can outnumber so few carriers. At 600 K the coefficient can be tens of μV/K off, since the sums count no state over 18 kT from the Fermi level. At 300 K the gap is too wide for the sums to give them.", "The values without an axis are for grains of all orientations side by side. In so low a symmetry the axes are the conductivity's principal ones, which are found anew at each doping and temperature. It can conduct under 5% as well along the third as it does at best, so the coefficient there is of little use, and a few carriers of the other sign can set it.", "The highest power factor is sought among the dopings of 10¹⁷ to 10²¹ per cm³ that give the coefficient the carriers' own sign, and leave the Fermi level within 0.5 eV of the gap. At 600 and 900 K it is still rising at one of those limits."]}, "run_times": {"this_property": ["r²SCAN+SOC single point with band energies, 2 runs (10 atoms, 72 k-points): 16 s (bands at 158 k-points) and 39 s (bands at 298 k-points) on 16 vCPUs (AMD EPYC).", "BoltzTraP2, band interpolation and Boltzmann transport (10 atoms, 7 bands, 420 irreducible k-points): 6 s on 4 vCPUs (AMD EPYC).", "BoltzTraP2, band interpolation and search for valleys (10 atoms, 7 bands, 420 irreducible k-points): 3 s on 4 vCPUs (AMD EPYC).", "Together these used 15 vCPU-minutes."]}}